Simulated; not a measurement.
{"formula": "AgSCN", "space_group": "Pnnm", "property": "Bader charges", "method": {"name": "r²SCAN, with Bader's analysis of the density", "program": "our DFT code", "known_error": "In our tests on over 100 crystals, our DFT code's and VASP's mean charges of an element differed by 0.01 e in the median, and by about 0.3 e at most, in perchlorates, where our DFT code's match a calculation with all the electrons."}, "notes": ["A Bader charge is not an oxidation state: in a salt it's usually smaller, and in an alloy it also counts how the atoms share the space.", "Our own script averages the atoms' charges, and gives any maximum of the density on a bond between two like atoms of a non-metal or metalloid to those atoms.", "The remaining notes are on the crystal's structure and ground state.", "r²SCAN puts Cu's and Ag's filled d levels too high, so such a compound's gap is typically 0.6 to 1.1 eV too narrow, and can close."], "values": {"mean_charges_e": {"Ag": 0.58, "C": 0.6, "N": -1.36, "S": 0.18}, "mean_basin_volumes_Å3": {"Ag": 22.5, "C": 10.8, "N": 20.4, "S": 23.6}}, "structure": {"cell": {"a": 6.948, "b": 11.255, "c": 4.139}, "sites": [["Ag", "4g", 0.168, 0.1443, 0], ["C", "4g", 0.3463, 0.872, 0], ["N", "4g", 0.2495, 0.9567, 0], ["S", "4g", 0.4778, 0.7499, 0]], "relaxed_in": "r²SCAN", "starting_structure": "a calculated one from the Materials Project"}, "ground_state": {"method": "r²SCAN", "program": "our DFT code", "energy_above_hull_meV_per_atom": 276, "magnetic_order": "none"}, "notes_on_the_results": {"notes": ["The basins leave out 4% of the cell, where the density is under 0.001 electrons per bohr³.", "The remaining notes are on the crystal's structure and ground state.", "Another structure of this formula, a measured one (COD 8100412) in space group C2/c, lies 7 meV per atom below the crystal."]}, "run_times": {"this_property": ["Our DFT code, r²SCAN single point with Bader charges (16 atoms, 120 k-points): 30 s on 4 vCPUs (AMD EPYC)."]}}